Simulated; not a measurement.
{"formula": "Cd2ScPaO6", "space_group": "R3", "property": "refractive index and optical absorption", "method": {"name": "r²SCAN by independent particles, moved to HSE06's gap, without excitons, local fields, phonons or spin–orbit coupling", "program": "dft", "known_error": "In our tests on 54 crystals with direct gaps over 1.2 eV, it missed the refractive index measured below the gap by 3% on average, while Abbe numbers were about a quarter too high, and absorption near the edge was often only half the measured."}, "notes": ["If p, d or f levels of Pa form a band edge, spin–orbit coupling mixes them, which can brighten a weak or forbidden transition, though not one that parity forbids. r²SCAN misplaces the f levels of Pa, so the transitions from or to them are unreliable.", "The onsets share the error of HSE06's gap. In our three tests on gaps that end in an empty f level, HSE06 without spin–orbit coupling lay 0 to 1.1 eV above the measured optical gap.", "The remaining notes are on the crystal's structure and ground state.", "Few compounds of Pa have been made, so a missing competing phase is likelier than usual.", "Where empty 5f levels set the gap, that in r²SCAN can be far narrower than a hybrid functional's, and we haven't tested it against measurement."], "structure": {"cell": {"a": 5.637, "c": 14.814}, "sites": [["Cd", "3a", 0, 0, 0], ["Cd", "3a", 0, 0, 0.5003], ["Sc", "3a", 0, 0, 0.2207], ["Pa", "3a", 0, 0, 0.7204], ["O", "9b", 0.0532, 0.3446, 0.2926], ["O", "9b", 0.0568, 0.7005, 0.7946]], "relaxed_in": "r²SCAN", "starting_structure": "a calculated one from the Alexandria database"}, "values": {"refractive_index_at_long_wavelengths": 2.07, "electronic_permittivity": 4.29, "refractive_index_at_589_nm": 2.12, "refractive_index_at_589_nm_by_polarisation": {"across c": 2.13, "along c": 2.1}, "birefringence_at_long_wavelengths": 0.033, "birefringence_at_589_nm": 0.035, "abbe_number": 30, "onset_of_direct_absorption_at_1_per_μm_eV": 4.6, "onset_above_band_gap_eV": 0.47, "onset_of_direct_absorption_at_10_per_μm_eV": 5.18, "direct_absorption_at_589_nm_per_μm": 0, "efficiency_of_an_ideal_solar_cell_0.5_μm_thick_by_direct_absorption_percent": 0.0}, "ground_state": {"method": "r²SCAN", "program": "dft", "energy_above_hull_meV_per_atom": 51, "magnetic_order": "none"}, "notes_on_the_results": {"notes": ["Every transition is moved up by 0.96 eV, which makes the least direct gap 4.26 eV, as in HSE06. The band gap in HSE06 is 4.13 eV, and without phonons nothing is absorbed between the two.", "The transition across r²SCAN's least direct gap, at Γ, is weak: its Kane energy 2|p|²/m is 0.05 eV, as a mean over polarisations (0.08 across c and 0.00 along c). That is summed over the 2 transitions within about 0.03 eV of the lowest. The first transition at that point whose mean Kane energy is 1 eV or more lies 0.83 eV higher.", "Direct absorption that is under 1 per μm, but can still matter in a thick piece, begins at the least direct gap of 4.26 eV.", "The polarisations' onsets lie close together: their spread, from where one reaches 1 per μm to where all do, is 0.03 eV.", "Up to 11 eV, the mean ε₂, smoothed by 0.1 eV, has peaks of 5.5 at 7.4 eV, 5.0 at 9.0 eV and 4.5 at 9.9 eV.", "Spin–orbit coupling, which is left out, narrows the band gap by 0.09 eV, but hardly changes the least direct one."]}, "run_times": {"this_property": ["HSE06 single point with band energies (10 atoms, 50 k-points, bands at 2 k-points): 30 s on 16 vCPUs (Intel Xeon).", "r²SCAN single point with independent-particle optics (10 atoms, 5×5×5 k-mesh, 97 bands, k·p interpolation between the k-points): 56 s on 4 vCPUs (Intel Xeon).", "r²SCAN single point with independent-particle optics (10 atoms, 5×5×5 k-mesh, 1 k-point for the optics, 34 empty bands): 25 s on 4 vCPUs (Intel Xeon).", "Together these used 13 vCPU-minutes."]}}